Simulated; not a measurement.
{"series": "Cu in place of Co at the grain boundaries of CoSi (B20)", "what_changes": "the boundary", "about": "These values are gathered from the members' own records, and the series may have further members that aren't given here. A pair of members is compared in the methods that have both. The methods disagree on it if two put it in opposite orders, each by more than any stated margin, and it's otherwise too close to tell if one is within that margin. Signs are counted likewise. A percentage is null where the mean size is within the margin. Agreement between methods doesn't show that they're right.", "quantities": [{"quantity": "segregation energy, in eV: the guest's lowest form at the boundary less its lowest in the bulk, so negative where it's bound", "methods_and_checks": ["A guest is kept to its named sort of site, in the bulk too, though it may prefer another. In our tests on 6 cases in conducting compounds, twice the area moved the lowest segregation energy by 0.03 eV on average (3% of the mean size, and at most 0.05 eV), and the change in the work of separation by 0.02 eV on average (2% of the mean size, and at most 0.03 eV). Harder searches on other potentials found a form over 0.05 eV lower, in the bulk or at the boundary, in 1 of 20 random cases, and on the faces in 1 of 20. The wider cells were of NiAl, RuAl and TiN, the searches were in those, ZrN and TaN, and neither had a silicide or an antisite. Too few measurements could be compared to pass or fail our segregation energies in conducting compounds. Against the only one, a loosely measured free energy in NiAl, r²SCAN bound the guest too strongly, by 438% of the measured size."], "members": [{"member": "Σ5 (210) twin boundary"}, {"member": "Σ3 (112) twin boundary"}, {"member": "Σ3 (111) twin boundary"}]}, {"quantity": "change in the ideal work of separation, in eV for each guest, when the boundary is parted into two free faces, with the guest in its lowest form on or just under either face", "methods_and_checks": ["A guest is kept to its named sort of site, in the bulk too, though it may prefer another. In our tests on 6 cases in conducting compounds, twice the area moved the lowest segregation energy by 0.03 eV on average (3% of the mean size, and at most 0.05 eV), and the change in the work of separation by 0.02 eV on average (2% of the mean size, and at most 0.03 eV). Harder searches on other potentials found a form over 0.05 eV lower, in the bulk or at the boundary, in 1 of 20 random cases, and on the faces in 1 of 20. The wider cells were of NiAl, RuAl and TiN, the searches were in those, ZrN and TaN, and neither had a silicide or an antisite. Too few measurements could be compared to pass or fail our changes to cohesion in conducting compounds. r²SCAN had the right sign for 0 of 2 guests that mechanical tests find to strengthen NiAl's boundaries, or for 2 of 2 with the guest left where the cut finds it. No other compound was checked."], "members": [{"member": "Σ5 (210) twin boundary"}, {"member": "Σ3 (112) twin boundary"}, {"member": "Σ3 (111) twin boundary"}]}]}